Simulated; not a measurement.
{"formula": "Hf6AuSn2", "space_group": "P-62m", "property": "Bader charges", "method": {"name": "r²SCAN, with Bader's analysis of the density", "program": "our DFT code", "known_error": "In our tests on over 100 crystals, our DFT code's and VASP's mean charges of an element differed by 0.01 e in the median, and by about 0.3 e at most, in perchlorates, where our DFT code's match a calculation with all the electrons."}, "notes": ["Sites are numbered by element in the order of the structure's list, and are given only where an element's atoms differ by 0.05 e or more.", "A Bader charge is not an oxidation state: in a salt it's usually smaller, and in an alloy it also counts how the atoms share the space.", "Our own script averages the atoms' charges, and gives any maximum of the density on a bond between two like atoms of a non-metal or metalloid to those atoms.", "Electrons between the atoms, as in an electride, count as an atom's unless the density has a maximum there.", "The values leave out spin–orbit coupling."], "values": {"mean_charges_e": {"Hf": 1.0, "Au": -2.47, "Sn": -1.77}, "charges_of_unlike_sites_e": {"Hf1": 0.93, "Hf2": 1.07}, "mean_basin_volumes_Å3": {"Hf": 18.1, "Au": 27.2, "Sn": 28.9}}, "structure": {"cell": {"a": 7.858, "c": 3.625}, "sites": [["Hf", "3f", 0.3993, 0, 0], ["Hf", "3g", 0.7403, 0, 0.5], ["Au", "1a", 0, 0, 0], ["Sn", "2d", "1/3", "2/3", 0.5]], "relaxed_in": "r²SCAN", "starting_structure": "a calculated one from the Alexandria database"}, "ground_state": {"method": "r²SCAN", "program": "our DFT code", "energy_above_hull_meV_per_atom": 17, "magnetic_order": "none"}, "run_times": {"this_property": ["Our DFT code, r²SCAN single point with Bader charges (9 atoms, 686 k-points): 2.0 min on 4 vCPUs (Intel Xeon)."]}}